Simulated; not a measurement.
{"formula": "K4MnMo4O15", "space_group": "P-3", "property": "lattice thermal conductivity", "of": {"temperature_K": 600}, "method": {"name": "the phonons' Boltzmann equation with three-phonon, four-phonon and isotope scattering but none by spins, and wave-like tunnelling between branches, on forces from r²SCAN+U", "program": "The DFT code, phono3py 4.13 and FourPhonon 1.3, with our own scripts for the force constants", "known_error": "In our tests near 300 K, some in PBEsol, crystals that were too anharmonic for this method or had imaginary modes came out at 0.3 to 4 times the measured value."}, "notes": ["The crystal is taken as perfectly ordered, and any mixing of its elements on one kind of site, as in a solid solution, would usually lower the conductivity, and greatly if their masses differ widely.", "The forces are those of the antiferromagnetic state that was calculated, at 0 K. Heat that the spins carry is left out, and so is their scattering of phonons. That scattering would lower the lattice's part, above all where the spins are disordered. In our test at 300 K, MnF₂, MnO and MnTe, and NiO and Fe₂O₃ with a U, came out at 0.7 to 1.4 times their measured conductivities, but Cr₂O₃ at 3.4 times.", "An element's sites are numbered in the order in which the structure lists them.", "Wavevectors q are in the reciprocal axes of the conventional cell.", "The remaining notes are on the crystal's structure and ground state.", "In our tests on oxides of divalent Mn or Ni, the gap in r²SCAN with a U was mostly too narrow, by up to 1.8 eV.", "r²SCAN+U can choose the wrong magnetic order, or give one to a crystal that really has none."], "caution": "Some of these results are doubtful; see the notes after them.", "structure": {"cell": {"a": 10.374, "c": 8.169}, "sites": [["K", "1a", 0, 0, 0], ["K", "1b", 0, 0, 0.5], ["K", "6g", 0.0889, 0.3917, 0.1384], ["Mn", "2d", "1/3", "2/3", 0.464], ["Mo", "2d", "1/3", "2/3", 0.8599], ["Mo", "6g", 0.0178, 0.3406, 0.6391], ["O", "6g", 0.0085, 0.2172, 0.7916], ["O", "6g", 0.017, 0.2744, 0.4437], ["O", "6g", 0.1409, 0.6361, 0.3388], ["O", "6g", 0.1757, 0.6548, 0.9511], ["O", "6g", 0.1875, 0.519, 0.6622]], "relaxed_in": "r²SCAN+U (U = 1.7 eV on Mn and 2.7 eV on Mo)", "starting_structure": "a calculated one from the Materials Project"}, "values": {"conductivity_W_per_m_K": null}, "ground_state": {"method": "r²SCAN+U", "program": "dft", "energy_above_hull_meV_per_atom": 0, "magnetic_order": "antiferromagnetic"}, "notes_on_the_results": {"notes": ["The conductivity isn't settled, since at 600 K the calculated widths of its phonons are on average 9.9% of their frequencies, and we trust this perturbation theory only up to 8%. Without four-phonon scattering, whose calculated rates are unsure once they are so high, the mean width would be 5.9%. The fitted force constants give no imaginary phonon.", "The solution itself came to 0.76 W/(m K), as a mean over directions. That and the figures below may be far off, and count as no values. In our tests, crystals that were too anharmonic mostly came out at 0.4 to 0.9 times their measured conductivities, but CuI at 4 times. The force constants were fitted to the forces in 48 randomly displaced supercells, with Born charges found by perturbation theory with PBEsol+U, on the crystal as relaxed in that, with a U of 3.9 eV on Mn and 4.38 eV on Mo.", "By direction, the solution came to 0.82 W/(m K) in the plane of a and b, and 0.64 along c.", "The heat capacity is 2.40 MJ/(m³ K). In displacements as large as classical thermal motion's, the cubic forces are 21% of the harmonic ones. The strongest bonds set that figure, which says little of a loosely held atom. Over all the modes, most of which carry little heat, the phonons' widths are on average 9.9% of their frequencies, and would be 5.9% without four-phonon scattering. Four-phonon collisions make 27% of the scattering of those that carry the heat.", "Half of the heat is carried by phonons below 34 cm⁻¹, and nine tenths below 214, in a spectrum that reaches 956 and whose widest gap runs from 440 to 727. Half is carried by free paths of over 4.9 nm, in modes that hold 0.40% of the heat capacity. Half is carried by phonons that are faster than 2.0 km/s, and half by those that live longer than 2.4 ps. These medians follow whichever modes still carry the heat, so more scattering can raise them.", "By frequency, in steps of 100 cm⁻¹ from zero, the shares of the heat are 82, 8, 1, 3, 0, 0, 0 and 2%, with 4% above 800. By branch, counted from the lowest at each wavevector, the first 6 carry 21, 25, 21, 2, 2 and 2%, and the other 138 together 27%.", "These are the 8 modes with the largest shares of the heat on this mesh of 125 wavevectors, each with its number of equivalent wavevectors, its frequency, speed and lifetime, and their joint share: branch 3 at q = (1/5, 0, 0), ×6, 34 cm⁻¹, 4.3 km/s, 3.3 ps, 12.3%; branch 2 at q = (1/5, 0, 0), ×6, 18 cm⁻¹, 2.3 km/s, 8.1 ps, 8.9%; branch 1 at q = (1/5, 0, 0), ×6, 16 cm⁻¹, 2.1 km/s, 6.1 ps, 5.3%; branch 3 at q = (1/5, 0, 1/5), ×6, 42 cm⁻¹, 3.4 km/s, 1.6 ps, 3.7%; branch 2 at q = (1/5, 0, 1/5), ×6, 25 cm⁻¹, 2.1 km/s, 3.7 ps, 3.2%; branch 3 at q = (0, 0, 1/5), ×2, 30 cm⁻¹, 3.4 km/s, 3.1 ps, 3.0%; branch 1 at q = (0, 1/5, 1/5), ×6, 23 cm⁻¹, 2.0 km/s, 3.5 ps, 2.9%; branch 1 at q = (1/5, 0, 1/5), ×6, 24 cm⁻¹, 2.0 km/s, 3.3 ps, 2.6%. The modes nearest Γ also stand for the longer waves that the mesh misses, so their shares, and those of the lowest frequencies, depend on the mesh. The four-phonon rates are sampled at random, so the lifetime and share of a mode that is scattered mostly that way can be far off.", "It would be 14% higher without four-phonon scattering, the same with one isotope of each element, and the same by relaxation times. Tunnelling between modes gives 71% of it, or 0.54 W/(m K), which is left out of the shares of the heat above. Our own correction for the longest sound waves, which phono3py's mesh samples poorly, gives 6% of the conductivity. In grains of 100 nm, whose walls scatter every phonon, it is 0.74 W/(m K), or 97% as much. That includes 0.54 W/(m K) of tunnelling, which was calculated again with the walls' scattering added to the modes' widths. Of the heat in those grains, tunnelling aside, half is carried below 34 cm⁻¹ and nine tenths below 241, and the lowest three branches carry 64%. With tunnelling, the conductivity within such a grain is 0.80 W/(m K) along a, 0.80 along b and 0.63 along c. Tunnelling isn't calculated again for the mean values without four-phonon scattering and with one isotope of each element, but is held at 0.54 W/(m K).", "By the fitted force constants, the lowest optical mode at Γ is 42 cm⁻¹, moving the atoms mostly along c, with 94% of its kinetic energy on K (87% on K2); and the lowest mode of the waves that double the cell, at M, is 35 cm⁻¹, moving the atoms mostly along c, with 45% of its kinetic energy on Mo (31% on Mo2 and 15% on Mo1), 32% on O and 16% on K (16% on K3). Under 40 cm⁻¹ the fit can be off by tens of cm⁻¹, and can hide a weak instability. A mode can be low because its atoms are heavy, so these shares needn't show which atom is held most loosely.", "At 600 K its phonons are strongly damped. Heat then also shifts their frequencies, which is left out, and can change the value by a third or more.", "A separate calculation of its harmonic spectrum, by frozen waves, found no imaginary mode at its own wavevectors."]}, "run_times": {"this_property": ["Drawing of randomly displaced supercells: 5 s on 4 vCPUs (Intel Xeon).", "r²SCAN+U single point, 52 runs (spin-polarised): from 25 s (192 atoms, 1 k-point) to 4.2 min (240 atoms, 2 k-points) on 16 vCPUs, summing to 60 min.", "PBEsol+U single point (48 atoms, 12 k-points, spin-polarised): 20 s on 4 vCPUs (AMD EPYC).", "PBEsol+U single point (48 atoms, 80 k-points, spin-polarised): 36 s on 16 vCPUs (AMD EPYC).", "PBEsol+U relaxation (48 atoms, 12 k-points, spin-polarised, 6 steps): 25 s on 16 vCPUs (AMD EPYC).", "PBEsol+U single point with band energies, 2 runs (48 atoms, 80 k-points, spin-polarised): 44 s (bands at 10 k-points) and 77 s (bands at 26 k-points) on 16 vCPUs.", "PBEsol+U DFPT permittivity and Born charges with their ground state (48 atoms, 12 k-points, further k-points of its own for the field's response, spin-polarised): 63 s on 16 vCPUs (AMD EPYC).", "phono3py and FourPhonon, phonon Boltzmann transport with three-phonon scattering and randomly sampled four-phonon processes, after a fit of force constants to given forces (48 atoms, 125 three-phonon q-points): 15 min on 16 vCPUs (Intel Xeon).", "Together these used 21 vCPU-hours."]}}